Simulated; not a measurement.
{"formula": "C2H6ClCuN7", "space_group": "P2_1/c", "property": "magnetic ground state among collinear orders", "method": {"name": "r²SCAN+rVV10", "program": "dft", "known_error": "On insulators without a U in our tests, it told rightly whether a magnet has a net moment or is an antiferromagnet in 124 of 135, missed measured ordered moments by 0.4 μB on average, and gave an order to 9 of 22 that really have none. Its competing phases and elements may have used any of our builds. Put on one zero, their energies agreed within 0.13 meV per atom in nine of ten, but about one magnetic run in fifty ended in another state."}, "notes": ["The moments are spins alone, and a site's is that within a sphere whose radius is about 0.4 of its atom's shortest bond.", "A label such as N1 counts that element's sites, in the structure's order.", "r²SCAN makes azides too stable beside N₂. So an azide can seem stable though the real one would release energy by giving off N₂.", "Without a U, the gap in r²SCAN+rVV10 of a compound with moments on an open d shell can be several times too narrow."], "caution": "Some of these results are doubtful; see the notes after them.", "structure": {"cell": {"a": 5.421, "b": 11.106, "c": 12.211, "beta": 107.19}, "sites": [["Cu", "4e", 0.2469, 0.0697, 0.0067], ["C", "4e", 0.2141, 0.1317, 0.5433], ["C", "4e", 0.4261, 0.1799, 0.4994], ["N", "4e", 0.1244, 0.5613, 0.5928], ["N", "4e", 0.1712, 0.5422, 0.6946], ["N", "4e", 0.2205, 0.5253, 0.7911], ["N", "4e", 0.2504, 0.6671, 0.2114], ["N", "4e", 0.3423, 0.2127, 0.9272], ["N", "4e", 0.3265, 0.6139, 0.2962], ["N", "4e", 0.3987, 0.5583, 0.3837], ["H", "4e", 0.0379, 0.1145, 0.4741], ["H", "4e", 0.1914, 0.235, 0.8577], ["H", "4e", 0.2763, 0.0513, 0.5951], ["H", "4e", 0.4035, 0.7026, 0.9304], ["H", "4e", 0.4899, 0.1855, 0.897], ["H", "4e", 0.4791, 0.1082, 0.4491], ["Cl", "4e", 0.1254, 0.2394, 0.6367]], "relaxed_in": "r²SCAN+rVV10", "starting_structure": "a measured one from the Crystallography Open Database"}, "values": {"magnetic_order": "antiferromagnetic", "kind_of_order_is_decided_in_this_method": true, "net_moment_μB_per_formula_unit": 0.0, "site_moments_μB": {"Cu": [0.57, -0.57], "N1": [0.05, -0.05], "N3": [0.05, -0.05], "N4": [0.04, -0.04], "N5": [0.03, -0.03]}, "list_of_orders": [{"order": "the ground state's order (spins opposed in none of the Cu–Cu pairs at 3.06 Å, all at 3.20 Å and all at 7.30 Å)", "energy_meV_per_magnetic_atom": -1.3}, {"order": "spins opposed in none of the Cu–Cu pairs at 3.06 Å, all at 3.20 Å and half at 7.30 Å", "energy_meV_per_magnetic_atom": -1.1}, {"order": "spins opposed in none of the Cu–Cu pairs at 3.06 Å, all at 3.20 Å and none at 7.30 Å", "energy_meV_per_magnetic_atom": -1.0}, {"order": "spins opposed in none of the Cu–Cu pairs at 3.06 Å, none at 3.20 Å and all at 7.30 Å", "energy_meV_per_magnetic_atom": -0.5}, {"order": "parallel spins", "energy_meV_per_magnetic_atom": 0}, {"order": "spins opposed in all of the Cu–Cu pairs at 3.06 Å, all at 3.20 Å and all at 7.30 Å", "energy_meV_per_magnetic_atom": 5.2}]}, "ground_state": {"method": "r²SCAN+rVV10", "program": "dft", "energy_above_hull_meV_per_atom": 399}, "notes_on_the_results": {"notes": ["By their coarse meshes of k-points, the list's energies can be several meV off.", "Its volume ends 8% smaller than in the measured structure from which it began. The calculation leaves out thermal and zero-point expansion.", "Spins are parallel out to 3.05 Å, and opposed in all of the Cu–Cu pairs at 3.20 Å. The spins form (1 0 −2) layers 2.1 to 2.5 Å apart, two up and two down.", "This is the lowest state found from 14 collinear starts. The list's distances and energies, per Cu, are from rougher runs with fewer k-points, on the structure relaxed from parallel spins. With the two compared states relaxed and with the full k-points, this state lies 1.3 meV per Cu below parallel spins. The list leaves out further states, from −0.3 up."]}}